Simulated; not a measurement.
{"formula": "La2In2Sn", "space_group": "C2/m", "property": "Bader charges", "method": {"name": "r²SCAN, with Bader's analysis of the density", "program": "our DFT code", "known_error": "In our tests on over 100 crystals, our DFT code's and VASP's mean charges of an element differed by 0.01 e in the median, and by about 0.3 e at most, in perchlorates, where our DFT code's match a calculation with all the electrons."}, "notes": ["Sites are numbered by element in the order of the structure's list, and are given only where an element's atoms differ by 0.05 e or more.", "A Bader charge is not an oxidation state: in a salt it's usually smaller, and in an alloy it also counts how the atoms share the space.", "Our own script averages the atoms' charges, and gives any maximum of the density on a bond between two like atoms of a non-metal or metalloid to those atoms.", "Electrons between the atoms, as in an electride, count as an atom's unless the density has a maximum there.", "The values leave out spin–orbit coupling."], "values": {"mean_charges_e": {"La": 1.34, "In": -0.85, "Sn": -0.97}, "charges_of_unlike_sites_e": {"La1": 1.38, "La2": 1.29, "In1": -0.55, "In2": -1.15}, "mean_basin_volumes_Å3": {"La": 26.7, "In": 33.1, "Sn": 34.8}}, "structure": {"cell": {"a": 12.212, "b": 4.824, "c": 12.18, "beta": 120.63}, "sites": [["La", "4i", 0.0591, 0, 0.3454], ["La", "4i", 0.1846, 0, 0.0828], ["In", "4i", 0.3664, 0, 0.4443], ["In", "4i", 0.4887, 0, 0.1181], ["Sn", "4i", 0.2358, 0, 0.7062]], "relaxed_in": "r²SCAN", "starting_structure": "a calculated one from the Alexandria database"}, "ground_state": {"method": "r²SCAN", "program": "our DFT code", "energy_above_hull_meV_per_atom": 77, "magnetic_order": "none"}, "run_times": {"this_property": ["Our DFT code, r²SCAN single point with Bader charges (10 atoms, 300 k-points): 20 s on 16 vCPUs (Intel Xeon)."]}}